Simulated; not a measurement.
{"formula": "CsCN7", "space_group": "P2_12_12_1", "property": "effective masses", "method": {"name": "r²SCAN without spin–orbit coupling or phonons, as the bare bands' conductivity masses, averaged over each edge's carriers at 300 K", "program": "The DFT code and BoltzTraP2 26.3.1"}, "notes": ["A carrier's mass is the harmonic mean over directions.", "The distance to the next band is the least at one k-point, among the states within 0.1 eV of the edge.", "A density-of-states mass gives the effective density of states at 300 K, and can lie under the conductivity mass where a band isn't parabolic.", "Values are capped at 50 mₑ. A heavier mass is only rough, and the interpolation's noise can make it far too light.", "Coordinates of k are in the reciprocal axes of the conventional cell.", "The remaining notes are on the crystal's structure and ground state.", "The gap in r²SCAN is typically 20 to 30% too narrow, by our tests."], "caution": "Some of these results are doubtful; see the notes after them.", "values": {"electron_mass_mₑ": 11, "electron_masses_by_direction_mₑ": {"along a": 6.5, "along b": 8.5, "along c": "over 50"}, "electron_density_of_states_mass_mₑ": 8.8, "effective_density_of_conduction_states_at_300_K_per_cm3": 6.6e+20, "conduction_bottom_at": "zone-boundary point k = (0, 0.5, 0)", "distance_to_the_next_conduction_band_eV": 0.0, "hole_mass_mₑ": 9.3, "hole_masses_by_direction_mₑ": {"along a": 3.1, "along c": "over 50", "along b": "over 50"}, "hole_density_of_states_mass_mₑ": 18, "effective_density_of_valence_states_at_300_K_per_cm3": 1.8e+21, "valence_top_at": "zone-boundary point k = (0.5, 0, 0)", "distance_to_the_next_valence_band_eV": 0.0}, "structure": {"cell": {"a": 4.32, "b": 7.229, "c": 18.715}, "sites": [["Cs", "4a", 0.0808, 0.1415, 0.1723], ["C", "4a", 0.1746, 0.8425, 0.887], ["N", "4a", 0.0409, 0.0413, 0.4761], ["N", "4a", 0.0439, 0.4273, 0.9874], ["N", "4a", 0.0462, 0.0018, 0.8663], ["N", "4a", 0.0767, 0.6974, 0.8495], ["N", "4a", 0.1087, 0.1801, 0.4416], ["N", "4a", 0.1259, 0.2712, 0.6968], ["N", "4a", 0.1442, 0.4505, 0.6868]], "relaxed_in": "r²SCAN", "starting_structure": "a measured one from the Crystallography Open Database"}, "ground_state": {"method": "r²SCAN", "program": "dft", "energy_above_hull_meV_per_atom": 363, "magnetic_order": "none"}, "notes_on_the_results": {"notes": ["Electrons, whose edge lies at the zone-boundary point k = (0, 0.5, 0): 6.52 mₑ along a, 8.53 along b and 1600 along c, with a harmonic mean of 11.1. Their density-of-states mass, with all bands and valleys, is 8.84 mₑ. Two bands meet at the edge.", "Holes, whose edge lies at the zone-boundary point k = (0.5, 0, 0): 3.12 mₑ along a, 450 along c and 2300 along b, with a harmonic mean of 9.28. Their density-of-states mass, with all bands and valleys, is 17.6 mₑ. Two bands meet at the edge."], "on_the_method": {"known_error": "We have no test on bands as narrow as its electrons' and holes', whose masses depend strongly on the functional, and whose real carriers often hop as small polarons."}}, "run_times": {"this_property": ["r²SCAN single point with band energies, 4 runs (36 atoms, 16 k-points): from 17 s (bands at 27 k-points) to 98 s (bands at 320 k-points) on 16 vCPUs (AMD EPYC), summing to 4.3 min.", "r²SCAN single point with band energies (36 atoms, 16 k-points, bands at 1 k-point): 24 s on 4 vCPUs (AMD EPYC).", "BoltzTraP2, band interpolation and Boltzmann transport (36 atoms, 8 bands, 86 irreducible k-points): 2 s on 4 vCPUs (AMD EPYC).", "Together these used 70 vCPU-minutes."]}}